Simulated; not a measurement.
{"material": "amorphous SiO₂/largely crystalline HfO₂ with an oxide layer of 50% Li and 50% P", "family": "dipole layers between amorphous silica and largely crystalline hafnia", "design": {"dopant": "Li", "codopant": "P", "share": 50}, "added_cations_1e14_per_cm2": {"Li": 3.63, "P": 3.63}, "method": "Learned potentials made this structure. NEP89 quenched the two films, and PET-MAD relaxed them, and then, with every mass set to 25 u, melted the middle of the stack at 5000 K, held it at 3200 K for 4.5 ps, cooled it to 1400 K in 9 ps and then to 100 K, and relaxed it. r²SCAN at 500 eV (PAW, Γ point, dipole correction) then relaxed it for up to 12 steps, towards 0.12 eV/Å. Atoms tagged 0 stayed where the potentials put them, and those tagged 2 moved as one body. The undoped stacks' and crystalline oxides' values were calculated beforehand in the DFT code, with the same PAW files. A threshold shift is the vacuum step of a blank, which is the same stack with a layer of HfO₂, less this stack's. In trials with P alone, no chain of bonds joined the silica to the hafnia in 3 of 16 cells. The shift of such a cell is that of two separate faces with the oxide between them, and not of a bonded gate stack.", "check_against_measurements": "This method missed its check: for six elements, differences between mean shifts were 0.32 V off, where 0.25 was allowed and predicting no change gives 0.44. That supports a large change's direction, and not its size. The other quantities are unchecked. No measured shift was compared for Li. No measured shift was compared for P.", "limits": "There is no silicon channel, gate metal or fixed charge, and the layer was put at the interface by hand. The potentials have no explicit long-range electrostatics. PET-MAD's energies favour large dipoles more than r²SCAN's do, so it probably exaggerates differences between layers. The slab's free faces can set its gap. The melt's height is fixed by an assumed volume for each oxide, which the added thickness mostly repeats.", "note": "This is one small glass. Its step scatters from glass to glass by 0.6 to 1.2 V, depending on the layer, so only the mean of many is a prediction. A state's shares are as the DFT code divides it among the atoms, and another division would give other shares.", "zero_of_the_shifts": "The blank only adds HfO₂ to HfO₂, which should shift nothing, yet its vacuum step lies 0.26 ± 0.05 V from that of the stack with no layer, for an unknown cause. So the zero of these shifts is unsure by about that much, and those from the blank were mostly more negative than the measured ones.", "threshold_shift_of_all_cells_V": {"mean": -0.717, "standard_error": 0.1, "cells": 127, "mean_from_the_stack_with_no_layer": -0.445}, "r2SCAN": {"vacuum_step_hafnia_less_silica_eV": -1.527, "slab_gap_eV": 3.879, "highest_filled_state_shares": {"Si": 0.0, "O": 0.95, "Hf": 0.05, "Li": 0.0, "P": 0.0}, "lowest_empty_state_shares": {"Si": 0.0, "O": 0.39, "Hf": 0.61, "Li": 0.0, "P": 0.0}, "threshold_shift_V": 0.906, "largest_force_left_eV_per_angstrom": 0.098, "dopants": {"Li": {"effective_coordination_number": 2.81, "oxygen_bond_angstrom": 1.949, "share_of_its_oxygens_on_Si": 0.5, "share_of_its_oxygens_on_Hf": 0.33}, "P": {"effective_coordination_number": 3.89, "oxygen_bond_angstrom": 1.535, "share_of_its_oxygens_on_Si": 0.31, "share_of_its_oxygens_on_Hf": 0.5}}, "Si_O_Si_bridges": 45, "oxygens_on_one_Si": 8, "O_O_bonds": 0}, "structure_from_the_learned_potentials": {"cell_angstrom": [10.5, 10.5, 29.0], "elements": "Si O O Si Si O O O O Si O O O Si O Si O Si O O O O Si O Si Si Si Si O O Si O O O Si Si Si Si O O O O Si O O O Si O O O O O O O O Si O O O O O O O O O Si O Si O Si O Si O O O Hf O O Hf O Hf Hf Hf O O Hf Hf O Hf O O O Hf O Hf O O O O O Hf Hf O O Hf O Hf O O O O O O Hf Hf O O Hf O O O O O Hf O Hf O O O Hf O Hf O O O Hf Hf O O Hf O O O O O Li O O Li O O Li P O O Li O P P O P O O O", "tags": "01111010111010101101110001110011001101001000010100111111110111100010000121221121212121122221121111212221221111211112212212112222221221121211212111111111111111111111", "positions_angstrom": [[6.169, 8.598, 8.519], [3.353, 8.282, 13.825], [9.793, 3.027, 10.019], [9.539, 10.095, 10.983], [9.703, 2.86, 14.159], [3.147, 6.063, 6.76], [3.123, 5.548, 10.861], [7.966, 6.501, 6.017], [5.525, 7.965, 9.879], [7.293, 9.117, 12.975], [8.358, 2.487, 14.939], [3.481, 0.656, 8.18], [0.056, 1.562, 13.757], [1.668, 5.991, 7.45], [6.475, 7.899, 12.325], [1.436, 3.488, 6.151], [5.533, 8.237, 15.351], [2.496, 9.567, 14.47], [7.749, 8.847, 8.711], [1.65, 6.361, 13.865], [5.01, 1.303, 10.188], [1.406, 7.458, 11.488], [9.06, 3.06, 6.497], [9.16, 4.525, 7.141], [2.323, 1.757, 8.368], [0.009, 3.664, 11.351], [4.282, 5.011, 11.829], [1.703, 6.198, 10.506], [2.502, 4.258, 5.138], [5.231, 5.897, 5.36], [8.704, 7.768, 9.458], [9.499, 3.775, 12.721], [0.892, 1.212, 8.889], [1.892, 6.64, 8.93], [6.321, 7.057, 10.97], [1.364, 1.191, 12.506], [6.396, 6.218, 6.504], [0.86, 7.516, 13.026], [6.425, 4.864, 7.441], [9.197, 1.808, 7.53], [8.257, 9.936, 11.989], [5.918, 7.503, 7.36], [6.14, 3.351, 6.864], [2.119, 2.193, 6.815], [5.834, 2.175, 7.934], [2.934, 2.779, 9.493], [3.899, 4.96, 5.788], [0.978, 8.937, 13.79], [10.445, 3.09, 5.556], [4.702, 3.563, 6.115], [3.48, 6.501, 15.765], [2.816, 1.083, 11.579], [0.507, 5.126, 10.845], [1.204, 2.779, 11.932], [5.71, 5.595, 11.267], [3.732, 2.144, 10.812], [4.29, 3.388, 11.741], [9.036, 0.59, 9.816], [7.493, 2.953, 5.982], [4.124, 5.678, 13.293], [7.845, 6.806, 10.465], [9.783, 8.628, 10.289], [2.231, 0.571, 13.826], [9.209, 6.753, 8.348], [0.376, 6.528, 6.53], [5.028, 0.92, 8.598], [0.375, 0.147, 11.672], [9.854, 1.72, 9.013], [5.696, 10.062, 8.098], [9.309, 6.097, 6.9], [1.32, 4.409, 7.511], [3.222, 6.679, 14.209], [7.416, 10.094, 22.044], [9.25, 1.066, 20.048], [2.162, 2.359, 23.81], [5.667, 3.73, 22.334], [2.202, 3.339, 20.032], [9.132, 4.754, 17.061], [3.918, 6.314, 23.437], [1.869, 6.163, 19.724], [2.166, 3.729, 22.337], [5.114, 6.912, 16.902], [9.166, 8.98, 22.337], [1.928, 9.519, 16.032], [5.669, 5.169, 23.861], [7.216, 1.589, 19.867], [0.285, 7.438, 19.737], [7.415, 7.568, 21.853], [0.418, 6.316, 23.437], [0.413, 7.568, 21.853], [9.166, 7.61, 23.81], [6.79, 7.637, 17.729], [2.444, 4.755, 18.434], [5.668, 10.419, 23.86], [0.286, 2.331, 19.724], [4.057, 5.972, 18.517], [2.194, 8.798, 20.102], [9.27, 3.697, 20.189], [2.163, 7.609, 23.812], [0.122, 3.782, 15.298], [2.165, 8.98, 22.338], [7.418, 6.315, 23.436], [3.911, 7.568, 21.854], [5.575, 8.404, 20.235], [0.416, 1.066, 23.435], [0.416, 10.093, 22.047], [2.314, 9.807, 18.002], [9.22, 6.33, 19.295], [9.427, 0.456, 16.63], [7.71, 2.735, 18.212], [0.412, 2.317, 21.851], [1.11, 5.48, 16.947], [7.887, 6.068, 14.272], [7.64, 1.451, 16.574], [7.33, 7.604, 19.592], [9.166, 10.418, 23.86], [3.91, 2.317, 21.851], [8.076, 4.648, 18.859], [0.418, 4.844, 22.048], [2.167, 10.418, 23.861], [3.386, 0.84, 18.418], [5.664, 2.36, 23.806], [6.688, 5.758, 19.602], [3.793, 7.54, 19.756], [2.169, 5.167, 23.862], [3.917, 1.066, 23.435], [9.163, 2.36, 23.806], [3.916, 4.844, 22.047], [5.664, 7.61, 23.809], [9.166, 3.731, 22.335], [5.496, 0.714, 20.123], [7.417, 1.067, 23.433], [3.916, 10.093, 22.047], [9.126, 8.78, 20.126], [5.815, 3.261, 20.176], [5.666, 8.981, 22.336], [4.178, 2.098, 19.727], [7.412, 2.32, 21.85], [0.416, 8.59, 18.111], [9.516, 10.193, 18.477], [9.167, 5.169, 23.86], [7.554, 0.17, 18.396], [7.417, 4.846, 22.045], [4.021, 3.44, 18.004], [5.614, 4.893, 16.654], [10.396, 10.43, 15.012], [9.773, 7.071, 13.049], [6.109, 10.03, 13.617], [0.89, 7.5, 16.321], [0.819, 0.659, 18.751], [0.604, 3.376, 17.85], [3.56, 1.741, 14.792], [8.885, 7.166, 14.409], [5.75, 2.386, 16.496], [9.76, 7.262, 15.601], [8.183, 5.222, 12.682], [3.841, 8.43, 17.944], [5.532, 9.723, 15.064], [4.806, 3.568, 16.581], [8.212, 8.601, 14.219], [0.047, 4.366, 16.732], [4.13, 10.338, 15.094], [6.483, 10.434, 15.986], [3.727, 3.483, 15.542]]}, "structure_after_r2SCAN": {"cell_angstrom": [10.5, 10.5, 29.0], "elements": "Si O O Si Si O O O O Si O O O Si O Si O Si O O O O Si O Si Si Si Si O O Si O O O Si Si Si Si O O O O Si O O O Si O O O O O O O O Si O O O O O O O O O Si O Si O Si O Si O O O Hf O O Hf O Hf Hf Hf O O Hf Hf O Hf O O O Hf O Hf O O O O O Hf Hf O O Hf O Hf O O O O O O Hf Hf O O Hf O O O O O Hf O Hf O O O Hf O Hf O O O Hf Hf O O Hf O O O O O Li O O Li O O Li P O O Li O P P O P O O O", "tags": "01111010111010101101110001110011001101001000010100111111110111100010000121221121212121122221121111212221221111211112212212112222221221121211212111111111111111111111", "positions_angstrom": [[6.169, 8.598, 8.519], [3.37, 8.168, 13.684], [9.767, 3.047, 9.967], [9.634, 10.059, 10.931], [9.768, 2.796, 14.052], [3.147, 6.063, 6.76], [3.15, 5.536, 10.83], [7.966, 6.501, 6.017], [5.539, 7.976, 9.887], [7.412, 9.102, 12.96], [8.441, 2.341, 14.805], [3.481, 0.656, 8.18], [0.121, 1.513, 13.619], [1.668, 5.991, 7.45], [6.52, 7.931, 12.324], [1.436, 3.488, 6.151], [5.616, 8.133, 15.056], [2.557, 9.453, 14.36], [7.749, 8.847, 8.711], [1.667, 6.262, 13.832], [5.04, 1.292, 10.18], [1.406, 7.418, 11.476], [9.06, 3.06, 6.497], [9.16, 4.525, 7.141], [2.323, 1.757, 8.368], [0.021, 3.647, 11.286], [4.327, 5.004, 11.772], [1.72, 6.176, 10.487], [2.502, 4.258, 5.138], [5.231, 5.897, 5.36], [8.72, 7.778, 9.441], [9.519, 3.735, 12.655], [0.892, 1.212, 8.889], [1.892, 6.64, 8.93], [6.357, 7.084, 10.97], [1.412, 1.159, 12.438], [6.396, 6.218, 6.504], [0.862, 7.416, 13.006], [6.425, 4.864, 7.441], [9.197, 1.808, 7.53], [8.393, 9.885, 11.977], [5.918, 7.503, 7.36], [6.14, 3.351, 6.864], [2.119, 2.193, 6.815], [5.834, 2.175, 7.934], [2.96, 2.776, 9.48], [3.899, 4.96, 5.788], [0.99, 8.836, 13.767], [10.445, 3.09, 5.556], [4.702, 3.563, 6.115], [3.544, 6.399, 15.694], [2.905, 1.097, 11.606], [0.531, 5.104, 10.805], [1.219, 2.732, 11.807], [5.746, 5.618, 11.24], [3.779, 2.151, 10.788], [4.362, 3.389, 11.687], [9.063, 0.583, 9.824], [7.493, 2.953, 5.982], [4.168, 5.599, 13.256], [7.876, 6.839, 10.469], [9.856, 8.614, 10.209], [2.229, 0.459, 13.768], [9.209, 6.753, 8.348], [0.376, 6.528, 6.53], [5.028, 0.92, 8.598], [0.496, 0.073, 11.585], [9.854, 1.72, 9.013], [5.696, 10.062, 8.098], [9.309, 6.097, 6.9], [1.32, 4.409, 7.511], [3.244, 6.589, 14.145], [7.799, 9.9, 21.744], [9.652, 0.829, 19.754], [2.545, 2.164, 23.51], [6.049, 3.536, 22.034], [2.565, 3.167, 19.711], [9.241, 4.518, 17.027], [4.301, 6.119, 23.137], [2.197, 5.948, 19.426], [2.549, 3.534, 22.037], [5.394, 6.745, 16.568], [9.548, 8.786, 22.037], [2.134, 9.31, 15.937], [6.052, 4.974, 23.561], [7.608, 1.287, 19.631], [0.535, 7.125, 19.461], [7.798, 7.374, 21.553], [0.801, 6.121, 23.137], [0.796, 7.373, 21.553], [9.549, 7.416, 23.51], [7.08, 7.395, 17.398], [2.75, 4.616, 18.076], [6.051, 10.224, 23.56], [0.642, 2.139, 19.421], [4.379, 5.785, 18.206], [2.602, 8.599, 19.825], [9.56, 3.437, 19.909], [2.546, 7.414, 23.512], [0.179, 3.733, 15.139], [2.548, 8.785, 22.038], [7.801, 6.121, 23.136], [4.294, 7.373, 21.554], [5.937, 8.308, 19.948], [0.799, 0.872, 23.135], [0.799, 9.899, 21.747], [2.684, 9.611, 17.855], [9.401, 6.065, 19.167], [9.607, 0.272, 16.358], [7.893, 2.442, 17.96], [0.795, 2.122, 21.551], [1.188, 5.368, 16.813], [7.859, 6.069, 14.334], [7.79, 1.197, 16.375], [7.648, 7.487, 19.259], [9.549, 10.224, 23.56], [4.292, 2.122, 21.551], [8.119, 4.381, 18.811], [0.801, 4.65, 21.748], [2.55, 10.223, 23.561], [3.738, 0.678, 18.234], [6.046, 2.166, 23.506], [6.832, 5.707, 19.416], [4.199, 7.333, 19.468], [2.552, 4.973, 23.562], [4.299, 0.872, 23.135], [9.546, 2.166, 23.506], [4.299, 4.649, 21.747], [6.047, 7.415, 23.509], [9.549, 3.536, 22.035], [5.83, 0.59, 19.906], [7.8, 0.872, 23.133], [4.298, 9.898, 21.747], [9.492, 8.574, 19.854], [6.314, 3.15, 19.839], [6.048, 8.786, 22.036], [4.562, 1.99, 19.422], [7.794, 2.125, 21.55], [0.737, 8.349, 17.914], [9.891, 9.972, 18.176], [9.55, 4.974, 23.56], [7.892, -0.186, 18.237], [7.8, 4.651, 21.745], [4.38, 3.284, 17.723], [5.804, 4.737, 16.228], [10.487, 10.354, 14.725], [9.779, 6.958, 13.064], [6.32, 10.113, 13.625], [1.036, 7.462, 16.143], [1.168, 0.486, 18.41], [0.829, 3.174, 17.578], [3.647, 1.613, 14.569], [8.92, 7.115, 14.433], [5.953, 2.242, 16.044], [9.807, 7.188, 15.615], [8.125, 5.094, 12.807], [4.236, 8.267, 17.695], [5.61, 9.646, 14.967], [5.016, 3.408, 16.238], [8.313, 8.572, 14.213], [0.155, 4.229, 16.61], [4.211, 10.249, 14.909], [6.447, 10.215, 16.08], [3.806, 3.345, 15.345]]}, "run_times": ["melt and quench of 2 cells with the learned potential PET-MAD, 64 runs (164 atoms): 2,331 to 5,961 s each on 4 vCPUs (AMD EPYC, Intel Xeon).", "r²SCAN relaxation, 128 runs (164 atoms): 110 to 1,378 s each on 16 vCPUs (AMD EPYC, Intel Xeon).", "HSE06 single point, 4 runs (164 atoms): 411 to 694 s each on 16 vCPUs (AMD EPYC, Intel Xeon)."]}